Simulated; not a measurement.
{"formula": "NaIF4", "space_group": "I4/mcm", "property": "orbital make-up of the electronic states", "method": {"name": "r²SCAN, with Löwdin's projections of the states", "program": "our DFT code", "known_error": "In our tests on 61 crystals, our DFT code and VASP agreed within 0.05 eV on a centre and 1 point on a share nine times in ten, but another choice of orbitals often changes a share by 10 to 60% of itself, and typically moves a centre by 0.1 eV, or by 0.3 for an early metal's d and 0.7 for a metal's p."}, "notes": ["Our DFT code projects the states on free atoms' orbitals, made orthogonal by Löwdin's method, and our own script averages over energy, so counts and shares are approximate.", "A shell's centre is the mean energy of the middle 80% of its filled states, over all its element's atoms, and its marks are the means around their 10% and 90% points. Its count includes its share of the bonds, so a formally empty shell has one too.", "What a shell has below the lowest energy that is counted, as in the 2s bands of N, O and F, is left out, so its count can be short.", "Energies are from the valence-band top, and states are counted down to −12 eV. A shell may have gaps between its marks, so its centre is a mean and needn't be a level. Weight in a distant band can pull a mark far out, and the centre too.", "The shares of the highest filled and the lowest empty state are means over any states that are degenerate with them. Those within 0.3 eV can differ, since a flatter band nearby can outweigh that state.", "The rest of the states lies in shells that aren't named, such as most elements' outer s, or in no orbital, as between the atoms. Most metals' empty p shells aren't projected on, so their neighbours' counts and shares take in part of that weight.", "These states are calculated without spin–orbit coupling, which would split I 5p.", "The remaining notes are on the crystal's structure and ground state.", "The gap of a halide in r²SCAN is typically 25 to 35% too narrow, by our tests.", "With spin–orbit coupling a gap in r²SCAN is usually too narrow, so it needn't be nearer the real one than the gap without."], "structure": {"cell": {"a": 5.896, "c": 10.838}, "sites": [["Na", "4a", 0, 0, 0.25], ["I", "4d", 0, 0.5, 0], ["F", "16l", 0.168, 0.668, 0.1379]], "relaxed_in": "r²SCAN", "starting_structure": "a calculated one, made by putting other elements into a structure from the Materials Project or the Crystallography Open Database and relaxing it with the learned potential PET-OMat"}, "values": {"filled_shells": {"I 5p": {"electrons_per_atom": 3.0, "centre_eV": -3.18, "lower_mark_eV": -6.6, "upper_mark_eV": 0.0}, "F 2p": {"electrons_per_atom": 5.5, "centre_eV": -3.81, "lower_mark_eV": -6.0, "upper_mark_eV": -2.4}}, "shares_within_0.3_eV_of_the_valence_band_top_percent": {"I 5p": 69, "F 2p": 30, "the rest": 1}, "shares_within_0.3_eV_of_the_conduction_band_bottom_percent": {"I 5p": 63, "F 2p": 26, "the rest": 11}, "shares_of_the_highest_filled_state_percent": {"I 5p": 68, "F 2p": 31, "the rest": 1}, "shares_of_the_lowest_empty_state_percent": {"I 5p": 56, "F 2p": 18, "the rest": 25}}, "ground_state": {"method": "r²SCAN", "program": "our DFT code", "energy_above_hull_meV_per_atom": 36, "magnetic_order": "none"}, "run_times": {"this_property": ["Our DFT code, r²SCAN single point with density of states (12 atoms, 5×5×5 k-mesh, 11×11×11 k-mesh for the density of states): 9 s on 16 vCPUs (Intel Xeon)."]}}